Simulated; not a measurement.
{"formula": "Cu2PdSe4", "space_group": "Imma", "property": "Bader charges", "method": {"name": "r²SCAN, with Bader's analysis of the density", "program": "our DFT code", "known_error": "In our tests on over 100 crystals, our DFT code's and VASP's mean charges of an element differed by 0.01 e in the median, and by about 0.3 e at most, in perchlorates, where our DFT code's match a calculation with all the electrons."}, "notes": ["Sites are numbered by element in the order of the structure's list, and are given only where an element's atoms differ by 0.05 e or more.", "A Bader charge is not an oxidation state: in a salt it's usually smaller, and in an alloy it also counts how the atoms share the space.", "Our own script averages the atoms' charges, and gives any maximum of the density on a bond between two like atoms of a non-metal or metalloid to those atoms.", "Electrons between the atoms, as in an electride, count as an atom's unless the density has a maximum there."], "values": {"mean_charges_e": {"Cu": 0.52, "Pd": 0.33, "Se": -0.34}, "charges_of_unlike_sites_e": {"Cu1": 0.57, "Cu2": 0.46}, "mean_basin_volumes_Å3": {"Cu": 13.2, "Pd": 15.4, "Se": 24.2}}, "structure": {"cell": {"a": 7.108, "b": 7.322, "c": 10.652}, "sites": [["Cu", "4c", 0.25, 0.25, 0.25], ["Cu", "4e", 0, 0.25, 0.6408], ["Pd", "4a", 0, 0, 0], ["Se", "8h", 0, 0.0189, 0.2362], ["Se", "8i", 0.2429, 0.25, 0.006]], "relaxed_in": "r²SCAN", "starting_structure": "a calculated one from the Alexandria database"}, "ground_state": {"method": "r²SCAN", "program": "our DFT code", "energy_above_hull_meV_per_atom": 49, "magnetic_order": "none"}, "run_times": {"this_property": ["Our DFT code, r²SCAN single point with Bader charges (14 atoms, 7×7×7 k-mesh): 26 s on 16 vCPUs (Intel Xeon)."]}}